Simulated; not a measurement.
{"material": "amorphous Si₀.₆Al₀.₄O₀.₄N₀.₉₃ on 4H-SiC", "family": "amorphous insulators on GaN and silicon carbide", "design": {"channel": "4H-SiC", "host": "Si", "guest": "Al", "share": 0.4, "nitrogen": 0.7}, "what": "one cell of amorphous Si₀.₆Al₀.₄O₀.₄N₀.₉₃", "formula": "Al23N53O23Si34", "method": "Quenched from the melt with the learned potential PET-MAD, which also gave the vibrations, and relaxed with its cell in r²SCAN (our DFT code). The gap with vibrations is from one snapshot, so its difference from the gap at rest is noisy. A gap is at Γ. It passes over one filled level for every 20 anions, and up to as many empty ones that are spread over fewer than ten atoms. The optical permittivity is from r²SCAN in VASP.", "check_against_measurements": {"summary": "Barriers for holes were compared with 18 photoemission values from three groups, mostly of simple oxides on GaN. A change of insulator within one group's values was 0.63 eV off, against 1.03 eV for predicting no change, but among the metal oxides alone it was hardly better than predicting no change. Barriers for electrons failed the same check (1.6 eV off, no better than no change), and oxynitrides, the interface's own dipole and the other properties are unchecked.", "properties": {"barrier for holes": {"bar": "missed, with an error in a change of 0.63 eV, where 0.5 was allowed and predicting no change gives 1.03", "least_change_taken_as_resolved": "0.65 eV"}}, "failed": {"barrier for electrons": "an error in a change of 1.63 eV, against a bar of 0.50 and 1.60 for predicting no change"}}, "known_limit": "Against 12 measured cases on GaN and SiC, ten of this method's conduction edges were within about 0.8 eV, as often high as low. MgO's was about 3 eV too low, and that of an oxide of Al and Ti 1.5 eV too high. So a change in the barrier for electrons between insulators was no better than predicting none.", "caveats": ["By our own rule, a cell is partly crystallised if its cations' strongest Bragg peak is over half a perfect crystal's. Glassy ones have 0.15 to 0.4 of it, and some lie between.", "The hybrid's gaps of these glasses can miss those of real films by about 2 eV either way. Silica's is 9.9 eV against a measured 8.9 (Afanas'ev and Stesmans, 2000), and MgO's barriers on GaN are 2.3 eV for holes and 0.1 for electrons, against a measured 1.2 and 2.8 (Supardan and colleagues, 2019)."], "quench_ps": 13.8, "partly_crystallised": false, "density_g_cm3": 2.69, "optical_permittivity_zz": 3.429, "gap_ev": {"r2scan": 3.099, "hse06": 3.97, "dielectric_dependent_pbe0": 5.071, "dielectric_dependent_pbe0_with_vibrations": 4.648}, "cations": {"Al": {"anions_around": 4.0, "median_bond_angstrom": 1.873}, "Si": {"anions_around": 3.971, "median_bond_angstrom": 1.714}}, "largest_force_left_ev_angstrom": 0.026, "structure_from_learned_potential": {"lattice_angstrom": [[11.852, 0.0, 0.0], [0.0, 11.852, 0.0], [0.0, 0.0, 11.852]], "sites_fractional": [["O", 0.6174, 0.8647, 0.3405], ["Al", 0.3266, 0.1558, 0.0353], ["Al", 0.7945, 0.1903, 0.5569], ["Si", 0.4603, 0.6133, 0.9278], ["O", 0.2675, 0.5628, 0.6424], ["N", 0.8464, 0.6491, 0.9005], ["N", 0.773, 0.7025, 0.3071], ["O", 0.4176, 0.9111, 0.7746], ["Al", 0.9085, 0.4583, 0.6006], ["N", 0.3772, 0.5573, 0.3478], ["Si", 0.6224, 0.56, 0.4823], ["N", 0.1772, 0.444, 0.2616], ["N", 0.6728, 0.474, 0.8023], ["Si", 0.1793, 0.5082, 0.5489], ["N", 0.303, 0.2905, 0.9545], ["N", 0.0695, 0.2707, 0.8288], ["O", 0.0786, 0.8524, 0.5172], ["Si", 0.8471, 0.5943, 0.3672], ["Al", 0.91, 0.3402, 0.3634], ["N", 0.0492, 0.8051, 0.756], ["N", 0.8785, 0.6069, 0.6757], ["O", 0.2556, 0.2189, 0.3376], ["Si", 0.7235, 0.9701, 0.8269], ["O", 0.2123, 0.4962, 0.0431], ["N", 0.941, 0.659, 0.4564], ["Al", 0.1834, 0.6089, 0.9328], ["N", 0.8263, 0.0236, 0.5835], ["N", 0.6718, 0.8906, 0.7207], ["Al", 0.8146, 0.5298, 0.8036], ["Si", 0.2434, 0.5232, 0.3615], ["Al", 0.9912, 0.6631, 0.7832], ["Si", 0.455, 0.0222, 0.113], ["N", 0.7013, 0.8981, 0.9479], ["Si", 0.8343, 0.674, 0.5552], ["Si", 0.3358, 0.4992, 0.7429], ["N", 0.5863, 0.9929, 0.1532], ["Al", 0.4062, 0.7095, 0.3702], ["Si", 0.3637, 0.0197, 0.7], ["O", 0.9083, 0.718, 0.1299], ["Al", 0.1201, 0.8116, 0.0311], ["O", 0.8567, 0.2632, 0.9152], ["N", 0.5008, 0.4736, 0.9673], ["Si", 0.7892, 0.7564, 0.1774], ["Al", 0.1152, 0.4133, 0.7611], ["Si", 0.5819, 0.5659, 0.7374], ["N", 0.3831, 0.129, 0.1808], ["N", 0.9853, 0.488, 0.0945], ["Si", 0.5974, 0.2919, 0.3936], ["N", 0.3289, 0.5739, 0.8745], ["Al", 0.5378, 0.8317, 0.7723], ["O", 0.6299, 0.313, 0.9657], ["N", 0.1037, 0.2979, 0.1122], ["N", 0.7879, 0.9029, 0.17], ["Si", 0.5573, 0.3931, 0.8508], ["N", 0.2685, 0.3741, 0.7516], ["Al", 0.6736, 0.9797, 0.2807], ["Si", 0.1159, 0.4404, 0.1332], ["Si", 0.8726, 0.4292, 0.1618], ["Si", 0.5424, 0.0921, 0.5216], ["Si", 0.6731, 0.7584, 0.3975], ["N", 0.2775, 0.9663, 0.5988], ["Si", 0.9242, 0.2787, 0.8009], ["N", 0.305, 0.7516, 0.2419], ["N", 0.2948, 0.1301, 0.7703], ["N", 0.245, 0.9674, 0.3494], ["N", 0.7666, 0.5582, 0.4881], ["O", 0.8616, 0.33, 0.5069], ["O", 0.5968, 0.6085, 0.6109], ["O", 0.678, 0.2836, 0.2766], ["N", 0.4565, 0.677, 0.0592], ["Al", 0.1465, 0.1223, 0.8115], ["Si", 0.5506, 0.1465, 0.7745], ["N", 0.4919, 0.0864, 0.6609], ["N", 0.8825, 0.1966, 0.6932], ["Si", 0.3534, 0.7671, 0.106], ["N", 0.6394, 0.2048, 0.5018], ["Al", 0.0745, 0.7256, 0.4575], ["O", 0.6222, 0.98, 0.5142], ["O", 0.8673, 0.9795, 0.8074], ["N", 0.4886, 0.2682, 0.8068], ["N", 0.681, 0.7025, 0.0931], ["N", 0.0528, 0.0233, 0.7323], ["N", 0.4671, 0.2925, 0.3381], ["N", 0.757, 0.1181, 0.0799], ["N", 0.5618, 0.5016, 0.1917], ["O", 0.067, 0.6837, 0.9935], ["Si", 0.1745, 0.325, 0.3576], ["N", 0.5658, 0.6637, 0.402], ["Si", 0.3394, 0.2624, 0.8094], ["N", 0.012, 0.0856, 0.1624], ["Si", 0.7638, 0.1936, 0.2131], ["Al", 0.7161, 0.7347, 0.9423], ["O", 0.4428, 0.0755, 0.9833], ["N", 0.5594, 0.6851, 0.8366], ["N", 0.368, 0.9091, 0.1224], ["N", 0.6716, 0.1075, 0.8348], ["Al", 0.8833, 0.0178, 0.2048], ["N", 0.0431, 0.2676, 0.3411], ["N", 0.7874, 0.0872, 0.3061], ["O", 0.15, 0.9117, 0.1406], ["O", 0.2553, 0.7487, 0.0057], ["N", 0.1725, 0.6139, 0.4497], ["Si", 0.7231, 0.9199, 0.5847], ["Al", 0.7303, 0.2026, 0.952], ["Al", 0.9393, 0.6194, 0.0263], ["N", 0.1731, 0.1071, 0.9797], ["Si", 0.9126, 0.0591, 0.6907], ["N", 0.8743, 0.4755, 0.2986], ["Al", 0.6213, 0.4229, 0.0704], ["Al", 0.1337, 0.9044, 0.6381], ["Al", 0.4746, 0.4499, 0.312], ["N", 0.0882, 0.5488, 0.8254], ["N", 0.748, 0.7897, 0.5246], ["N", 0.4307, 0.076, 0.4296], ["Si", 0.0911, 0.0215, 0.0615], ["Al", 0.3378, 0.44, 0.9778], ["O", 0.8968, 0.4073, 0.7495], ["N", 0.0327, 0.9253, 0.9682], ["Si", 0.006, 0.9159, 0.8298], ["N", 0.4747, 0.4761, 0.7404], ["Si", 0.569, 0.6301, 0.1386], ["Si", 0.3331, 0.9527, 0.4575], ["Si", 0.3834, 0.1734, 0.3197], ["N", 0.2275, 0.4074, 0.4624], ["Al", 0.1408, 0.2618, 0.9728], ["Si", 0.27, 0.8968, 0.2357], ["O", 0.3965, 0.8288, 0.4582], ["O", 0.0647, 0.4522, 0.6131], ["Si", 0.7007, 0.9765, 0.0726], ["Si", 0.02, 0.225, 0.2027], ["O", 0.7644, 0.4519, 0.0834], ["O", 0.5897, 0.4332, 0.4306], ["N", 0.8803, 0.2825, 0.1996]]}, "structure_after_r2scan": {"lattice_angstrom": [[11.901, 0.042, -0.355], [0.042, 11.753, 0.037], [-0.355, 0.037, 11.866]], "sites_fractional": [["O", 0.6255, 0.8737, 0.3411], ["Al", 0.3247, 0.1537, 0.0324], ["Al", 0.7921, 0.1858, 0.5488], ["Si", 0.4605, 0.6138, 0.9254], ["O", 0.2513, 0.5691, 0.6461], ["N", 0.8418, 0.6476, 0.9053], ["N", 0.7777, 0.7045, 0.3114], ["O", 0.4212, 0.9174, 0.7733], ["Al", 0.8964, 0.4606, 0.596], ["N", 0.3813, 0.5539, 0.3669], ["Si", 0.6254, 0.5579, 0.4779], ["N", 0.1867, 0.4413, 0.264], ["N", 0.6688, 0.4718, 0.8013], ["Si", 0.1681, 0.5083, 0.5472], ["N", 0.3017, 0.2917, 0.9541], ["N", 0.068, 0.2715, 0.8249], ["O", 0.0719, 0.8586, 0.5132], ["Si", 0.8513, 0.593, 0.3746], ["Al", 0.9157, 0.335, 0.3645], ["N", 0.0467, 0.8022, 0.7553], ["N", 0.8729, 0.6077, 0.6835], ["O", 0.2574, 0.2178, 0.3348], ["Si", 0.7255, 0.9713, 0.8273], ["O", 0.215, 0.4946, 0.0463], ["N", 0.9422, 0.6575, 0.4714], ["Al", 0.1823, 0.609, 0.9359], ["N", 0.8207, 0.0192, 0.5806], ["N", 0.6726, 0.8883, 0.7224], ["Al", 0.8111, 0.5282, 0.8056], ["Si", 0.2469, 0.5219, 0.3696], ["Al", 0.9889, 0.6613, 0.7866], ["Si", 0.4566, 0.021, 0.1141], ["N", 0.7035, 0.8992, 0.9477], ["Si", 0.8351, 0.675, 0.5618], ["Si", 0.3273, 0.503, 0.7444], ["N", 0.5923, 0.9988, 0.1499], ["Al", 0.41, 0.708, 0.3714], ["Si", 0.3619, 0.0251, 0.6968], ["O", 0.9115, 0.7178, 0.138], ["Al", 0.123, 0.812, 0.0274], ["O", 0.8611, 0.2625, 0.9111], ["N", 0.5019, 0.4731, 0.9679], ["Si", 0.7931, 0.756, 0.1808], ["Al", 0.1111, 0.4145, 0.7582], ["Si", 0.5764, 0.5652, 0.7334], ["N", 0.3824, 0.1269, 0.1789], ["N", 0.9873, 0.4902, 0.101], ["Si", 0.5991, 0.2887, 0.3852], ["N", 0.3249, 0.5744, 0.8769], ["Al", 0.5393, 0.835, 0.772], ["O", 0.6362, 0.3149, 0.9691], ["N", 0.1039, 0.298, 0.1109], ["N", 0.792, 0.904, 0.173], ["Si", 0.5566, 0.3952, 0.8544], ["N", 0.2635, 0.3757, 0.749], ["Al", 0.6866, 0.982, 0.2775], ["Si", 0.1203, 0.4404, 0.1353], ["Si", 0.8766, 0.4347, 0.1665], ["Si", 0.5375, 0.0919, 0.5205], ["Si", 0.6772, 0.7614, 0.3951], ["N", 0.2743, 0.9683, 0.5943], ["Si", 0.9222, 0.2781, 0.7965], ["N", 0.3095, 0.7436, 0.2381], ["N", 0.2919, 0.131, 0.7696], ["N", 0.2396, 0.9578, 0.3455], ["N", 0.7704, 0.554, 0.4913], ["O", 0.8592, 0.3237, 0.5004], ["O", 0.5944, 0.5985, 0.6049], ["O", 0.6765, 0.2794, 0.2695], ["N", 0.4595, 0.6786, 0.0561], ["Al", 0.1462, 0.1233, 0.8115], ["Si", 0.5501, 0.1519, 0.7724], ["N", 0.4861, 0.0954, 0.6571], ["N", 0.879, 0.1945, 0.6892], ["Si", 0.357, 0.764, 0.105], ["N", 0.6379, 0.199, 0.4948], ["Al", 0.0723, 0.7279, 0.4597], ["O", 0.6098, 0.9747, 0.5223], ["O", 0.8679, 0.9798, 0.8055], ["N", 0.4852, 0.2706, 0.8102], ["N", 0.6819, 0.7024, 0.0955], ["N", 0.0517, 0.022, 0.7302], ["N", 0.4663, 0.2923, 0.3315], ["N", 0.7627, 0.118, 0.0796], ["N", 0.5583, 0.5011, 0.193], ["O", 0.0669, 0.6825, 0.9975], ["Si", 0.178, 0.3232, 0.3602], ["N", 0.5717, 0.6652, 0.3929], ["Si", 0.3365, 0.2641, 0.81], ["N", 0.0154, 0.0859, 0.1583], ["Si", 0.7686, 0.1947, 0.211], ["Al", 0.7138, 0.7323, 0.944], ["O", 0.4362, 0.0715, 0.9839], ["N", 0.5588, 0.6858, 0.8351], ["N", 0.3762, 0.9048, 0.1302], ["N", 0.6736, 0.1103, 0.8337], ["Al", 0.8911, 0.0187, 0.2056], ["N", 0.0482, 0.2656, 0.3404], ["N", 0.8006, 0.0898, 0.307], ["O", 0.1569, 0.9116, 0.1363], ["O", 0.2553, 0.7494, 0.0017], ["N", 0.1658, 0.6129, 0.4439], ["Si", 0.718, 0.9171, 0.5875], ["Al", 0.737, 0.2055, 0.9514], ["Al", 0.9396, 0.6228, 0.0316], ["N", 0.1721, 0.1083, 0.9784], ["Si", 0.9094, 0.057, 0.6879], ["N", 0.8832, 0.4769, 0.3048], ["Al", 0.6221, 0.4223, 0.0772], ["Al", 0.1318, 0.9099, 0.6345], ["Al", 0.4724, 0.451, 0.31], ["N", 0.0843, 0.5453, 0.8298], ["N", 0.7463, 0.7879, 0.528], ["N", 0.4247, 0.0743, 0.4272], ["Si", 0.093, 0.0229, 0.0598], ["Al", 0.3395, 0.4412, 0.9808], ["O", 0.8881, 0.4062, 0.7438], ["N", 0.0331, 0.9263, 0.9652], ["Si", 0.0065, 0.9143, 0.8266], ["N", 0.466, 0.4829, 0.7422], ["Si", 0.572, 0.6326, 0.144], ["Si", 0.3305, 0.9503, 0.4566], ["Si", 0.3828, 0.172, 0.3159], ["N", 0.2242, 0.4059, 0.4702], ["Al", 0.1397, 0.2654, 0.9723], ["Si", 0.2752, 0.8911, 0.2344], ["O", 0.3982, 0.8263, 0.4616], ["O", 0.0547, 0.4541, 0.6085], ["Si", 0.7022, 0.9788, 0.0707], ["Si", 0.0231, 0.226, 0.2005], ["O", 0.7632, 0.4601, 0.091], ["O", 0.5954, 0.4305, 0.4249], ["N", 0.8821, 0.2853, 0.1989]]}, "run_times": ["r²SCAN and HSE06 on the channel's crystal in our DFT code (8 atoms): 8 s on 16 vCPUs (Intel Xeon).", "melt, quench and vibrations of the glass with PET-MAD, 6 runs (133 atoms): 3,503 to 4,142 s each on 4 vCPUs (AMD EPYC).", "r²SCAN relaxation of the glass in our DFT code, 5 runs (133 atoms): 135 to 203 s each on 16 vCPUs (Intel Xeon).", "levels of the glass in our DFT code, once with HSE06 and twice with dielectric-dependent PBE0, 5 runs (133 atoms): 244 to 558 s each on 16 vCPUs (Intel Xeon).", "r²SCAN relaxation of the glass in our DFT code, with no result: 449 s on 16 vCPUs (Intel Xeon).", "melt and quench of the insulator on the channel with PET-MAD, 10 runs (305 atoms): 1,590 to 4,075 s each on 16 vCPUs (AMD EPYC).", "r²SCAN relaxation of the stack in our DFT code, 10 runs (401 atoms): 188 to 336 s each on 16 vCPUs (Intel Xeon)."]}